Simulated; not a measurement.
{"title": "On InF₃(01-12), one In atom takes 1 PMe₃", "sort": "ligand addition", "process": "A model of a step in thermal atomic layer etching. Materials and reagents are varied systematically, so this pair needn't be a known or workable etch.", "surface": "InF₃(01-12). The reacting atom is one of the top In atoms, chosen for its low coordination. It starts with 6 F as neighbours, of which no F is terminal.", "notation": "Each energy is that of its equation's right side less the left, so it's negative where energy is released. What isn't in square brackets is a gas. PMe₃ is trimethylphosphine.", "series": [{"series": "On fluorides and fluorinated surfaces, a metal atom takes 1 PMe₃", "what_changes": "the surface", "here": "InF₃(01-12)"}, {"series": "On InF₃(01-12), one In atom takes 1 of a neutral base", "what_changes": "the ligand", "here": "PMe₃"}, {"series": "On InF₃(01-12), one In atom takes one PMe₃ after another", "what_changes": "their number", "here": 1}], "method": {"slab": "The slab was cut from the crystal, at r²SCAN+rVV10's lattice, as a stoichiometric and nonpolar one whose ending the learned potential PET-MAD chose. Both its sides were relaxed in r²SCAN+rVV10 before its lowest atoms were held. As it relaxed, the face rebuilt itself, so that its top octahedra share edges in pairs, and none has a terminal F. For this record DFT relaxed all but the 24 held atoms of the slab's 96 (In₂₄F₇₂), in a periodic cell of 11.46 by 11.74 Å at 61° (1.17 nm²) that is 30 Å high.", "dft": "Plane-wave PAW DFT in our DFT code, with a cutoff of 570 eV (around which the plane waves fade out), the Γ point alone, Gaussian smearing of 0.02 eV and a dipole correction. Each gas is one molecule in a box, at the same cutoff. Structures were converged on r²SCAN+rVV10's own forces, to 0.03 eV/Å unless a doubt says otherwise, by our optimiser, in which a learned potential only chooses the next point. Each energy is then a single point with a search for lower electronic states, magnetic ones included. The values in HSE06-D3(BJ), rev-vdW-DF2, RPBE and ωB97M-V are such single points on r²SCAN+rVV10's structures, and not those methods' own minima or saddles. RPBE has no dispersion term, so can put a state that dispersion binds, as it does a large adsorbed molecule, far too high. The values on a finer k-mesh are single points on the same structures.", "search": "Each changed surface was searched with the potential PET-MAD-S 1.6, learned from r²SCAN without spin, with D3(BJ) added, in 144 to 480 relaxations from random starts, short hot dynamics, ligands placed anew and hops of anions. Only forms in which every ligand is whole and bonded to the reacting atom, and no other metal atom has moved by over 1.6 Å, were counted. Those counts include a deeper search, from new starts and with more moves of anions, for the surface without its In atom and 3 F. The vacancy was also searched without the limit on moves, which found nothing over 0.1 eV below the given form. More starts were then made from these states' forms and their relatives' (with other ligands, or more or fewer, on this slab or a like one), and most were first relaxed and ranked with a second learned potential. Such a start led DFT to the given form of [the surface without its In atom and 3 F]. This record's counts and times leave out that ranking, and the starts that weren't kept. Molecules' shapes and spins were searched with the learned potential OrbMol-v2. DFT relaxed the lowest one or few of each, and its own lowest is given. A lower form may exist.", "crystal": "The bulk crystal is InF₃ in the space group R-3c, relaxed in r²SCAN+rVV10, with a 5×5×5 mesh of k-points."}, "known_errors": ["This sort of step hasn't been checked against measurements on surfaces.", "A search with twice the effort and another seed led DFT to a form of one of the changed surfaces over 0.1 eV lower in 11 of 46 repeated cases (by up to 1.33 eV). Those repeats were made without any deeper search. On halides, slabs with 1.5 to 2.1 times the atoms changed 12 cases' energies by 0.076 eV on average (2.1% of their mean size), and by at most 0.22. VASP, on the same structures and where it found the same total moments, changed 26 cases' energies by 0.035 eV on average (1.3% of their mean size), and by at most 0.18. A finer k-mesh changed 24 cases' energies by 0.007 eV on average (0.2% of their mean size), and by at most 0.08.", "With two or more ligands on the atom, one search alone can miss a far lower form. ", "Molecules and crystals passed our check of the changes between like cases, against measured or tabulated enthalpies, which include the vibrations that these energies lack. r²SCAN+rVV10's mean errors, with their shares of the enthalpies' mean size, were 0.17 eV (5%) for 19 sublimations of halides, 0.10 eV (9%) for 13 gaseous dimers and adducts, 0.31 eV (33%) for 9 gas reactions that each exchange two to four F for Cl (half of it from InF₃ alone) and 0.33 eV (35%) for 4 reactions that form gaseous acetylacetonates. In the first two groups its values mostly lie above the enthalpies. On r²SCAN+rVV10's structures the four shares were 4, 8, 50 and 52% in HSE06-D3(BJ); 11, 10, 39 and 46% in rev-vdW-DF2; 43, 42, 41 and 53% in RPBE; 4, 5, 35 and 24% in ωB97M-V.", "Energies are electronic ones, extrapolated to no smearing, with no zero-point, thermal or entropy terms and no spin–orbit coupling. They hold for this slab and coverage, and the slab's size wasn't varied for this case.", "These are differences between minima. No barrier was calculated, nor any decomposition of the ligands, and each gas is the one written molecule, though some would condense or form larger ones."], "values": [{"quantity": "energy to take up the last ligand", "definition": "[the starting surface] + PMe₃ → [the surface with 1 PMe₃ on its In atom]", "eV": {"r²SCAN+rVV10": -1.63, "HSE06-D3(BJ)": -1.67, "rev-vdW-DF2": -1.55, "RPBE": -0.71, "ωB97M-V": -1.52, "r²SCAN+rVV10 on a finer k-mesh": -1.62}, "agreement": "The 4 methods with dispersion agree on the sign, and span 0.15 eV, or 9% of r²SCAN+rVV10's value. RPBE, without dispersion, has the same sign as r²SCAN+rVV10."}, {"quantity": "energy for the atom to leave with its ligands", "definition": "[the surface with 1 PMe₃ on its In atom] → [the surface without its In atom and 3 F] + InF₃(PMe₃)", "eV": {"r²SCAN+rVV10": 4.74, "HSE06-D3(BJ)": 4.35, "rev-vdW-DF2": 3.83, "RPBE": 1.89, "ωB97M-V": 4.56, "r²SCAN+rVV10 on a finer k-mesh": 4.74}, "agreement": "The 4 methods with dispersion agree on the sign, and span 0.91 eV, or 19% of r²SCAN+rVV10's value. RPBE, without dispersion, has the same sign as r²SCAN+rVV10."}, {"quantity": "energy for the atom to leave as its plain halide", "definition": "[the starting surface] → [the surface without its In atom and 3 F] + InF₃", "eV": {"r²SCAN+rVV10": 4.86, "HSE06-D3(BJ)": 4.41, "rev-vdW-DF2": 3.85, "RPBE": 2.49, "ωB97M-V": 4.68, "r²SCAN+rVV10 on a finer k-mesh": 4.87}, "agreement": "The 4 methods with dispersion agree on the sign, and span 1.01 eV, or 21% of r²SCAN+rVV10's value. RPBE, without dispersion, has the same sign as r²SCAN+rVV10."}, {"quantity": "energy of the whole removal from this site", "definition": "[the starting surface] + PMe₃ → [the surface without its In atom and 3 F] + InF₃(PMe₃)", "eV": {"r²SCAN+rVV10": 3.11, "HSE06-D3(BJ)": 2.69, "rev-vdW-DF2": 2.28, "RPBE": 1.18, "ωB97M-V": 3.04, "r²SCAN+rVV10 on a finer k-mesh": 3.12}, "agreement": "The 4 methods with dispersion agree on the sign, and span 0.83 eV, or 27% of r²SCAN+rVV10's value. RPBE, without dispersion, has the same sign as r²SCAN+rVV10."}, {"quantity": "energy of the whole removal from the bulk crystal", "definition": "[one In atom's share of the bulk crystal] + PMe₃ → InF₃(PMe₃)", "eV": {"r²SCAN+rVV10": 1.92, "HSE06-D3(BJ)": 1.61, "rev-vdW-DF2": 1.37, "RPBE": 0.64, "ωB97M-V": 1.87}, "agreement": "The 4 methods with dispersion agree on the sign, and span 0.55 eV, or 29% of r²SCAN+rVV10's value. RPBE, without dispersion, has the same sign as r²SCAN+rVV10."}], "states": {"about": "All of these are r²SCAN+rVV10's, unless a key names another method. An atom's number is its place in the cell, and a bonded neighbour is any atom within about 1.3 times the sum of the covalent radii. A slab's gap and edges are those of the whole thin slab at its k-points, surface states and underside included, so they aren't the material's own. Where a molecule has no bound empty level, its LUMO is a state of its box. The dipole is the whole cell's, and is positive where its positive end is on top. Numbers differ from state to state. Positions are those of the reacting atom, its ligands and their bonded neighbours, or of the atoms around a vacancy, with the vacuum along +z.", "each": [{"state": "the starting surface", "formula": "In₂₄F₇₂", "bonded_neighbours_Å": {"In22": "F41 2.08, F42 2.08, F74 2.09, F86 2.09, F88 2.10, F91 2.13"}, "bonds_that_tie_it_to_the_surface_Å": {"In22": [2.08, 2.08, 2.09, 2.09, 2.1, 2.13]}, "bader_charges_e": {"In22": 2.23}, "gap_eV": {"r²SCAN+rVV10": 4.75, "HSE06-D3(BJ)": 6.19}, "band_edges_from_the_vacuum_eV": {"r²SCAN+rVV10": {"highest_filled": -9.62, "lowest_empty": -4.87}, "HSE06-D3(BJ)": {"highest_filled": -10.73, "lowest_empty": -4.55}}, "dipole_e_Å": -0.01, "positions_Å": "In22 2.01 -0.08 14.93; F41 0.46 1.10 15.64; F42 1.37 0.62 13.08; F74 3.32 1.38 15.64; F86 3.42 -1.03 13.72; F88 0.45 -1.48 14.90; F91 3.22 -1.28 16.20"}, {"state": "the surface with 1 PMe₃ on its In atom", "formula": "In₂₄PC₃H₉F₇₂", "other_starts_relaxed_by_dft_lie_higher_by_eV": [0.0, 0.0, 0.0], "bonded_neighbours_Å": {"In22": "F86 2.06, F42 2.09, F41 2.11, F88 2.14, F74 2.17, P97 2.58"}, "bonds_that_tie_it_to_the_surface_Å": {"In22": [2.06, 2.09, 2.11, 2.14, 2.17]}, "ligands'_bonds_to_metal_atoms_Å": ["PMe₃: P97–In22 2.58"], "rise_from_its_starting_place_Å": 0.15, "bader_charges_e": {"In22": 2.0, "P97": 1.81, "sum over the ligands": 0.42}, "gap_eV": {"r²SCAN+rVV10": 3.31, "HSE06-D3(BJ)": 4.19}, "band_edges_from_the_vacuum_eV": {"r²SCAN+rVV10": {"highest_filled": -7.04, "lowest_empty": -3.73}, "HSE06-D3(BJ)": {"highest_filled": -7.61, "lowest_empty": -3.42}}, "dipole_e_Å": 0.69, "positions_Å": "In22 1.88 -0.11 15.08; F41 0.14 1.03 15.48; F42 1.48 0.57 13.14; F74 3.30 1.43 15.63; F86 3.43 -1.07 14.12; F88 0.37 -1.59 14.74; P97 1.75 -0.62 17.60; C98 0.19 0.05 18.22; C99 1.73 -2.36 18.10; C100 3.04 0.21 18.56; H101 -0.66 -0.37 17.68; H102 0.09 -0.18 19.29; H103 0.18 1.13 18.08; H104 2.70 -2.80 17.88; H105 0.96 -2.89 17.55; H106 1.52 -2.41 19.17; H107 4.01 -0.16 18.23; H108 2.97 1.28 18.37; H109 2.90 0.01 19.62"}, {"state": "PMe₃", "formula": "PC₃H₉", "bader_charges_e": {"P1": 1.6}}, {"state": "the surface without its In atom and 3 F", "formula": "In₂₃F₆₉", "other_starts_relaxed_by_dft_lie_higher_by_eV": [0.22, 0.49, 0.71, 0.75], "bonded_neighbours_Å": {"F41": "In21 2.05, In8 2.10", "In21": "F40 1.93, F34 2.05, F41 2.05, F81 2.09, F69 2.09", "F40": "In21 1.93", "F84": "In9 2.07, In23 2.17", "F72": "In20 2.10, In17 2.14", "In23": "F59 2.07, F75 2.09, F68 2.10, F87 2.10, F74 2.15, F84 2.17", "F87": "In23 2.10, In9 2.14", "In9": "F84 2.07, F77 2.09, F82 2.10, F88 2.10, F43 2.10, F87 2.14"}, "gap_eV": {"r²SCAN+rVV10": 3.93, "HSE06-D3(BJ)": 5.39}, "dipole_e_Å": -0.36, "positions_Å": "In9 -5.19 -0.58 14.92; In21 -0.12 1.24 14.42; In23 -7.16 -3.26 14.96; F40 -0.06 1.31 16.34; F41 1.30 0.51 13.12; F72 3.00 3.24 15.85; F84 -6.94 -1.30 14.07; F87 -6.02 -2.05 16.24"}, {"state": "InF₃(PMe₃)", "formula": "InPC₃H₉F₃", "bonded_neighbours_Å": {"In1": "F3 1.96, F2 1.97, F4 1.97, P5 2.59"}, "bader_charges_e": {"In1": 1.89, "F2": -0.74, "F3": -0.74, "F4": -0.75, "P5": 1.77}, "homo_lumo_gap_eV": {"r²SCAN+rVV10": 5.66, "HSE06-D3(BJ)": 6.58}, "positions_Å": "In1 8.39 10.35 9.79; F2 6.44 10.43 10.05; F3 9.19 11.86 8.83; F4 9.41 9.67 11.33; P5 8.53 8.25 8.28; C6 7.15 7.15 8.68; C7 10.04 7.29 8.57; C8 8.44 8.54 6.49; H9 7.22 6.85 9.73; H10 7.17 6.25 8.05; H11 6.21 7.68 8.54; H12 10.01 6.35 8.03; H13 10.14 7.11 9.64; H14 10.90 7.87 8.25; H15 9.27 9.18 6.19; H16 8.49 7.59 5.95; H17 7.51 9.04 6.26"}, {"state": "InF₃", "formula": "InF₃", "bonded_neighbours_Å": {"In1": "F4 1.92, F3 1.92, F2 1.92"}, "bader_charges_e": {"In1": 2.05, "F4": -0.68}}]}, "run_times": ["r²SCAN+rVV10 relaxation in our DFT code, with the learned potential PET-MAD choosing the steps, 15 runs (92 to 109 atoms): 27 to 208 s each on 16 vCPUs (AMD EPYC, AMD EPYC 9755, Intel Xeon).", "r²SCAN+rVV10 single point in our DFT code, with a search for lower electronic states, 19 runs (92 to 109 atoms): 34 to 234 s each on 16 vCPUs (AMD EPYC, AMD EPYC 9755, Intel Xeon).", "search for low forms with the learned potential PET-MAD and D3(BJ), 5 runs (92 to 109 atoms): 1,080 to 2,732 s each on 16 vCPUs (AMD EPYC, Intel Xeon).", "search for low forms with the learned potential PET-MAD and D3(BJ) (96 atoms): 1,426 s on 32 vCPUs (AMD EPYC).", "rev-vdW-DF2 single point in our DFT code, with a search for lower electronic states, 4 runs (92 to 109 atoms): 29 to 76 s each on 16 vCPUs (AMD EPYC, AMD EPYC 9755, Intel Xeon).", "RPBE single point in our DFT code, with a search for lower electronic states, 4 runs (92 to 109 atoms): 19 to 138 s each on 16 vCPUs (AMD EPYC, AMD EPYC 9755, Intel Xeon).", "HSE06-D3(BJ) single point in our DFT code, with a search for lower electronic states, 2 runs (92 to 96 atoms): 15 s each on one H200.", "ωB97M-V single point in our DFT code, with a search for lower electronic states, 2 runs (92 to 96 atoms): 20 to 52 s each on one H200.", "HSE06-D3(BJ) single point in our DFT code, with a search for lower electronic states (109 atoms): 341 s on 16 vCPUs (Intel Xeon).", "ωB97M-V single point in our DFT code, with a search for lower electronic states (109 atoms): 999 s on 16 vCPUs (Intel Xeon).", "search for a molecule's low forms with the learned potential OrbMol-v2, 3 runs (4 to 17 atoms): 17 to 40 s each on 8 vCPUs (AMD EPYC).", "r²SCAN+rVV10 relaxation of a molecule in our DFT code, with the learned potential OrbMol-v2 choosing the steps, 3 runs (4 to 17 atoms): 20 to 98 s each on 16 vCPUs (AMD EPYC, Intel Xeon).", "r²SCAN+rVV10 single point of a molecule in our DFT code, with a search for lower electronic states, 4 runs (4 to 13 atoms): 34 to 45 s each on 8 vCPUs (AMD EPYC, Intel Xeon).", "rev-vdW-DF2 single point of a molecule in our DFT code, with a search for lower electronic states, 2 runs (4 to 13 atoms): 21 to 22 s each on 8 vCPUs (AMD EPYC).", "RPBE single point of a molecule in our DFT code, with a search for lower electronic states, 2 runs (4 to 13 atoms): 11 to 13 s each on 8 vCPUs (AMD EPYC).", "HSE06-D3(BJ) single point of a molecule in our DFT code, with a search for lower electronic states, 2 runs (4 to 13 atoms): 23 to 32 s each on 8 vCPUs (AMD EPYC).", "ωB97M-V single point of a molecule in our DFT code, with a search for lower electronic states, 2 runs (4 to 13 atoms): 58 to 83 s each on 8 vCPUs (AMD EPYC).", "HSE06-D3(BJ) single point in our DFT code, with a search for lower electronic states (92 atoms): 12 s on one H100.", "ωB97M-V single point in our DFT code, with a search for lower electronic states (92 atoms): 25 s on one H100.", "r²SCAN+rVV10 single point of a molecule in our DFT code, with a search for lower electronic states, 2 runs (17 atoms): 33 to 74 s each on 16 vCPUs (AMD EPYC, Intel Xeon).", "rev-vdW-DF2 single point of a molecule in our DFT code, with a search for lower electronic states (17 atoms): 84 s on 16 vCPUs (Intel Xeon).", "RPBE single point of a molecule in our DFT code, with a search for lower electronic states (17 atoms): 43 s on 16 vCPUs (Intel Xeon).", "HSE06-D3(BJ) single point of a molecule in our DFT code, with a search for lower electronic states (17 atoms): 73 s on 16 vCPUs (AMD EPYC).", "ωB97M-V single point of a molecule in our DFT code, with a search for lower electronic states (17 atoms): 885 s on 16 vCPUs (Intel Xeon).", "r²SCAN+rVV10 single point of the bulk crystal in our DFT code, with a search for lower electronic states (8 atoms): 4 s on 16 vCPUs (AMD EPYC).", "rev-vdW-DF2 single point of the bulk crystal in our DFT code, with a search for lower electronic states (8 atoms): 5 s on 16 vCPUs (AMD EPYC).", "RPBE single point of the bulk crystal in our DFT code, with a search for lower electronic states (8 atoms): 4 s on 16 vCPUs (AMD EPYC).", "HSE06-D3(BJ) single point of the bulk crystal in our DFT code, with a search for lower electronic states (8 atoms): 83 s on 16 vCPUs (AMD EPYC).", "ωB97M-V single point of the bulk crystal in our DFT code, with a search for lower electronic states (8 atoms): 22 s on one H200."]}